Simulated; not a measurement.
{"formula": "Na4Mn2O5", "space_group": "Fddd", "property": "electric field gradients and quadrupole couplings", "method": {"name": "r²SCAN+U (U = 1.7 eV on Mn)", "program": "dft", "known_error": "In our tests on 74 crystals, none a known magnet or with a U, 83 quadrupole couplings lay typically 10% from the measured ones, but small ones can be far off, and in four salts with nearly degenerate d orbitals Fe's Mössbauer splittings were mostly 1.6 to 3 times too large."}, "notes": ["The gradients are for atoms at rest. Vzz is the tensor's principal value of largest size. A coupling is the size of eQVzz/h, for the isotope's tabulated quadrupole moment Q (Stone, IAEA, INDC(NDS)-0833, 2021). A site's number counts its element's sites in the structure's order.", "The gradients are those of the magnetic state, whose order, uneven filling of the orbitals or slight distortion can give a site a gradient or an asymmetry that the structure's symmetry forbids. Where it makes a site's atoms differ, the largest is given. An NQR line leaves out the hyperfine field of that order, which would split it.", "The remaining notes are on the crystal's structure and ground state.", "In our tests on oxides, the gap in r²SCAN with a U missed measured ones by 0.5 eV on average, and was about as often too wide as too narrow.", "r²SCAN+U can choose the wrong magnetic order, or give one to a crystal that really has none."], "caution": "The crystal's structure or ground state is in some doubt; see the notes after the results.", "structure": {"origin_choice": 2, "cell": {"a": 5.738, "b": 9.353, "c": 19.584}, "sites": [["Na", "32h", 0.1214, 0.3746, 0.4651], ["Mn", "16f", 0.125, 0.3462, 0.125], ["O", "8a", 0.125, 0.125, 0.125], ["O", "16g", 0.125, 0.125, 0.3096], ["O", "16g", 0.125, 0.125, 0.4414]], "relaxed_in": "r²SCAN+U (U = 1.7 eV on Mn)", "starting_structure": "a measured one from the Crystallography Open Database"}, "values": {"sites": {"Na": {"Vzz_1e21_V_per_m2": 2.08, "asymmetry": 0.73, "Vzz_axis": "at 79° to its shortest bond (to O)", "isotope": "23Na", "quadrupole_coupling_size_MHz": 5.23, "highest_NQR_line_MHz": 2.84}, "Mn": {"Vzz_1e21_V_per_m2": 3.04, "asymmetry": 0.78, "isotope": "55Mn", "quadrupole_coupling_size_MHz": 24.3, "highest_NQR_line_MHz": 6.66}, "O1": {"Vzz_1e21_V_per_m2": 5.66, "asymmetry": 0.09, "isotope": "17O", "quadrupole_coupling_size_MHz": 3.5, "highest_NQR_line_MHz": 1.05}, "O2": {"Vzz_1e21_V_per_m2": -3.79, "asymmetry": 0.75, "isotope": "17O", "quadrupole_coupling_size_MHz": 2.35, "highest_NQR_line_MHz": 0.648}, "O3": {"Vzz_1e21_V_per_m2": -4.13, "asymmetry": 0.55, "isotope": "17O", "quadrupole_coupling_size_MHz": 2.56, "highest_NQR_line_MHz": 0.728}}}, "ground_state": {"method": "r²SCAN+U", "program": "dft", "energy_above_hull_meV_per_atom": 0, "magnetic_order": "antiferromagnetic"}, "notes_on_the_results": {"notes": ["The remaining notes are on the crystal's structure and ground state.", "The electrons with a U may settle in several states, and this is the lowest that a search found in this cell."]}, "run_times": {"this_property": ["r²SCAN+U single point with electric field gradients (22 atoms, 192 k-points, spin-polarised): 44 s on 16 vCPUs (AMD EPYC)."]}}